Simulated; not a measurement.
{"formula": "La2Rh4ZnSb3", "space_group": "P-4m2", "property": "orbital make-up of the electronic states", "method": {"name": "r²SCAN, with Löwdin's projections of the states", "program": "our DFT code", "known_error": "In our tests on 61 crystals, our DFT code and VASP agreed within 0.05 eV on a centre and 1 point on a share nine times in ten, but another choice of orbitals often changes a share by 10 to 60% of itself, and typically moves a centre by 0.1 eV, or by 0.3 for an early metal's d and 0.7 for a metal's p."}, "notes": ["Our DFT code projects the states on free atoms' orbitals, made orthogonal by Löwdin's method, and our own script averages over energy, so counts and shares are approximate.", "A shell's centre is the mean energy of the middle 80% of its filled states, over all its element's atoms, and its marks are the means around their 10% and 90% points. Its count includes its share of the bonds, so a formally empty shell has one too.", "In our tests against measurement (in arXiv:1505.05245 and arXiv:2007.11150), r²SCAN put the d states of Zn and Cd 1.6 to 3.2 eV too high.", "Energies are from the Fermi level, and states are counted down to −12 eV, or −17 for La 5d, Zn 3d, Sb 5s and Sb 5p. A shell may have gaps between its marks, so its centre is a mean and needn't be a level. Weight in a distant band can pull a mark far out, and the centre too.", "Densities of states are of both spins, and are converged to about 5%, except beside narrow peaks and in dips. Those at the Fermi level are averaged over about 0.1 eV, so beside a steep edge they take in its tail.", "The rest of the states lies in shells that aren't named, such as most elements' outer s, or in no orbital, as between the atoms. Most metals' empty p shells aren't projected on, so their neighbours' counts and shares take in part of that weight.", "The d shell of La is wide enough to take in part of the neighbours' states, so its weight in the filled states and at the Fermi level can be too high.", "The f shell of La is empty in the free atom, so its count is mixed in from other states, and its weight in the filled states and at the Fermi level depends much on the projection.", "These states are calculated without spin–orbit coupling, which would split Sb 5p.", "The remaining notes are on the crystal's structure and ground state.", "The magnetic orders were compared without spin–orbit coupling, which is strong on Rh, and can change which is lowest."], "caution": "The crystal's structure or ground state is in some doubt; see the notes after the results.", "structure": {"cell": {"a": 4.453, "c": 10.568}, "sites": [["La", "2g", 0, 0.5, 0.2553], ["Rh", "1a", 0, 0, 0], ["Rh", "1b", 0.5, 0.5, 0], ["Rh", "2g", 0, 0.5, 0.6225], ["Zn", "1c", 0.5, 0.5, 0.5], ["Sb", "1d", 0, 0, 0.5], ["Sb", "2g", 0, 0.5, 0.866]], "relaxed_in": "r²SCAN", "starting_structure": "a calculated one from the Alexandria database"}, "values": {"filled_shells": {"La 5d": {"electrons_per_atom": 2.2, "centre_eV": -2.48, "lower_mark_eV": null, "upper_mark_eV": -0.4}, "La 4f": {"electrons_per_atom": 0.2, "centre_eV": -1.82, "lower_mark_eV": -4.8, "upper_mark_eV": -0.3}, "Rh 4d": {"electrons_per_atom": 8.5, "centre_eV": -2.56, "lower_mark_eV": -4.5, "upper_mark_eV": -1.1}, "Zn 3d": {"electrons_per_atom": 10.0, "centre_eV": -7.36, "lower_mark_eV": -7.4, "upper_mark_eV": -7.2}, "Sb 5s": {"electrons_per_atom": 1.5, "centre_eV": -10.27, "lower_mark_eV": -10.8, "upper_mark_eV": -6.6}, "Sb 5p": {"electrons_per_atom": 3.4, "centre_eV": -3.78, "lower_mark_eV": -5.4, "upper_mark_eV": -0.9}}, "states_at_the_fermi_level_per_eV_per_atom": 0.5, "mean_states_per_eV_per_atom_in_ranges_from_the_fermi_level": {"−1.5 to 0 eV": 0.61, "−0.3 to 0 eV": 0.5, "0 to 0.3 eV": 0.6, "0 to 1.5 eV": 0.49}, "shares_at_the_fermi_level_percent": {"Rh 4d": 43, "La 5d": 24, "Sb 5p": 19, "La 4f": 3, "Sb 5s": 1, "the rest": 10}, "states_at_the_fermi_level_per_eV_per_atom_of_its_element": {"La 5d": 0.6, "La 4f": 0.076, "Rh 4d": 0.53, "Zn 3d": 0.011, "Sb 5s": 0.019, "Sb 5p": 0.31}}, "ground_state": {"method": "r²SCAN", "program": "our DFT code", "energy_above_hull_meV_per_atom": 0, "magnetic_order": "antiferromagnetic", "kind_of_order_is_decided_in_this_method": false}, "notes_on_the_results": {"notes": ["Part of La 5d lies far down, among the s bands, which pull its lower mark down to −7.2 eV, so that isn't given as a value.", "Within 1.5 eV of the Fermi level the density of states, per eV and atom and averaged over about 0.1 eV, is highest (0.86) at the lower end of that range. Within 1.5 eV of the Fermi level it is lowest (0.35) at the upper end of that range.", "The remaining notes are on the crystal's structure and ground state.", "The magnetic order is undecided, since the lowest states are too close to rank with confidence. DFT often gives a metal weak moments that the real one lacks, so this one's may not be real."]}, "run_times": {"this_property": ["Our DFT code, r²SCAN single point with density of states (20 atoms, 192 k-points, 900-point k-mesh for the density of states, spin-polarised): 1.8 min on 16 vCPUs (AMD EPYC)."]}}